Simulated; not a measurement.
{"formula": "MgZrZn", "space_group": "I4mm", "property": "electric field gradients and quadrupole couplings", "method": {"name": "r²SCAN", "program": "dft", "known_error": "In our tests on 74 crystals, none a known magnet or with a U, 83 quadrupole couplings lay typically 10% from the measured ones, but small ones can be far off, and in four salts with nearly degenerate d orbitals Fe's Mössbauer splittings were mostly 1.6 to 3 times too large."}, "notes": ["The gradients are for atoms at rest. Vzz is the tensor's principal value of largest size. A coupling is the size of eQVzz/h, for the isotope's tabulated quadrupole moment Q (Stone, IAEA, INDC(NDS)-0833, 2021).", "The gradients are those of the magnetic state, whose order, uneven filling of the orbitals or slight distortion can give a site a gradient or an asymmetry that the structure's symmetry forbids. Where it makes a site's atoms differ, the largest is given. An NQR line leaves out the hyperfine field of that order, which would split it."], "caution": "Some of these results are doubtful; see the notes after them.", "structure": {"cell": {"a": 3.107, "c": 12.033}, "sites": [["Mg", "2a", 0, 0, 0], ["Zr", "2a", 0, 0, 0.3025], ["Zn", "2a", 0, 0, 0.6488]], "relaxed_in": "r²SCAN", "starting_structure": "a calculated one from the Alexandria database"}, "values": {"sites": {"Mg": {"Vzz_1e21_V_per_m2": -0.69, "asymmetry": 0.0, "isotope": "25Mg", "quadrupole_coupling_size_MHz": 3.31, "highest_NQR_line_MHz": 0.993}, "Zr": {"Vzz_1e21_V_per_m2": 1.99, "asymmetry": 0.0, "isotope": "91Zr", "quadrupole_coupling_size_MHz": 8.47, "highest_NQR_line_MHz": 2.54}, "Zn": {"Vzz_1e21_V_per_m2": -1.17, "asymmetry": 0.0, "Vzz_axis": "along c", "isotope": "67Zn", "quadrupole_coupling_size_MHz": 3.45, "highest_NQR_line_MHz": 1.03}}}, "ground_state": {"method": "r²SCAN", "program": "dft", "energy_above_hull_meV_per_atom": 66, "magnetic_order": "ferromagnetic", "kind_of_order_is_decided_in_this_method": false}, "notes_on_the_results": {"notes": ["At Mg and Zr, a coarser mesh of k-points may change the gradient by up to a quarter, or by 0.04 × 10²¹ V/m² where it is small.", "The remaining notes are on the crystal's structure and ground state.", "The magnetic order is undecided, since the lowest states are too close to rank with confidence. DFT often gives a metal weak moments that the real one lacks, so this one's may not be real."]}, "run_times": {"this_property": ["r²SCAN single point with electric field gradients, 2 runs (3 atoms, spin-polarised): 37 s (6,561 k-points) and 93 s (18,000 k-points) on 16 vCPUs (AMD EPYC)."]}}